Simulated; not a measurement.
{"property": "capture of carriers at a defect's level", "host": "β-Si₃N₄", "formula": "Si3N4", "space_group": "P6_3/m", "defect": "Si on a site of N next to an interstitial O", "symbol": "Si_N–O_i", "level": "(-2/-3)", "lies_on": "site 2 of N's 2 kinds (3 Si at a mean 1.74 Å in the crystal)", "series": ["Capture at the levels of Si_N–O_i in β-Si₃N₄", "Capture at the (-2/-3) level of Si_N in β-Si₃N₄, alone and with a neighbouring defect", "Capture at the (-2/-3) level of O_i in β-Si₃N₄, alone and with a neighbouring defect"], "method": "Every value is calculated by DFT, and not measured, in our plane-wave PAW DFT code. Each is under its method's name: the screened hybrid HSE06; DD-r²SCAN, which is r²SCAN with a share of 1/ε∞ = 0.248 of unscreened exact exchange; the middle-range hybrid HISS; or plain r²SCAN, whose gap is too narrow. The cell has 168 sites, on r²SCAN's lattice, with one mean-value k-point and smooth cutoffs centred on 510 eV (HSE06 and HISS) and 540 eV (DD-r²SCAN and r²SCAN). Each charge's start came from a search of many sites, shapes and spins in r²SCAN and HSE06, on an earlier build. HSE06 relaxed those starts. To find two states that a downhill path joins, one charge's structure is then given the other charge and relaxed. Each method relaxed both states at those spins, and followed each along the line through the minima, with closed shells kept unpolarised. Lower electronic states were searched for at both minima's structures, and not at the other points. The points take a looser SCF tolerance than the default, which moved a test's energy by under 0.2 meV. Where the carrier leaves its orbital on the defect, the difference of the two curves is extended as a straight line. Levels have Kumagai and Oba's correction (Phys. Rev. B 89, 195205), and count from that method's own band edges. The ions beyond the cell are added, as a second vibration that a point charge displaces, to the relaxation energies, Huang–Rhys factors, light, barriers and cross-sections. Cross-sections follow Alkauskas, Yan and Van de Walle (Phys. Rev. B 90, 075202), on each method's anharmonic curves. All take HSE06's electron–phonon coupling with the bands within 26 meV of the edge, uncorrected for the cell's charge, and a point charge's Sommerfeld factor at HSE06's harmonic mean mass. That analysis is by our own code. There is no spin–orbit coupling, dispersion term, vibrational entropy or narrowing of the gap by vibrations.", "lab_check": {"result": "This kind missed most of the marks that were set before it was compared with measurements. Only its levels passed. The figures are HSE06's, mostly for Si, Ge and GaN, and no gate oxide or silicon nitride was checked.", "levels": "Passed in HSE06 and DD-r²SCAN, and missed in the other two. 55 of 57 were found, and missed by 0.13 eV on average (10% of the gap), and by up to 0.67. DD-r²SCAN's missed by 0.13, HISS's by 0.18 and r²SCAN's by 0.28. Differences within a host missed by 0.14 eV, which is 90% of their mean size, though those over 0.2 eV had the right sign in 93% of pairs. The only three in oxides (Ga₂O₃ and ZnO) were all about 0.4 eV too shallow (34 to 71% of their depth). HSE06's gaps of GaN and AlN are 8% too narrow, and the other hybrids' 5 to 16% too wide. Oxides' gaps may be further off.", "relaxation_energies": "Missed. 20 were too large by 0.17 eV on average (53% of the measured mean), as an offset and not a factor, and the other hybrids' were larger still. In GaN about 0.07 eV of that comes from how the measured ones are defined. Changes within a host were good to 28%, and those over 0.1 eV had the right sign in 96% of pairs. Ten phonon energies were 37% too low, largely as they leave out the ions beyond the cell.", "light": "Missed. All 16 energies were too low, by 0.45 eV on average (17%; DD-r²SCAN's missed by 12% and HISS's by 11%) and by up to 1.3 in ZnO, though changes over 0.2 eV within a host all had the right sign. Ten widths in GaN were within 11% on average, but their order was unreliable.", "cross_sections": "Missed badly. 30 of 44 got a value. The 16 that release under three times their relaxation energy were off by a median factor of 10, and by up to 10⁵. The other 14 were off by a median factor of about 6,000, and by up to 10¹⁰ or more, nearly all too low, as were all 7 at attractive centres.", "barriers": "Missed. The cross-sections' own had a value for only 11, which missed by 0.02 eV on average, or as much as their size. Of the 16 classical barriers on the curves, 8 were under 0.1 eV, and the rest were 0.12 to 2.3 eV. So a high barrier or a small cross-section here doesn't show that the real capture is slow."}, "known_error": "A random sample, of 69 levels of 25 defects, was repeated in HSE06 in a cell about twice as large, at one k-point. In gaps over 2 eV the levels moved by 0.3% of the gap on average, the relaxation energies by 1.5% of their mean and the barriers by 5% of theirs. In narrower gaps those were 1.3%, 7% and 27%, the last mostly in a few cases. Cross-sections typically moved under twofold, but at worst by over 10⁵ (in Ge). By the later, fuller set of those repeats, about one in nine distances between the minima, and one in seven Huang–Rhys factors, moved by 10% or more. Searching 26 crossings in all coordinates changed their barriers by about 20% of their mean, and lowered 5 by over 0.1 eV. In a small cell, VASP's HSE06 repeated 172 sums of the two relaxation energies to 0.3% of their mean in the wider gaps, and to 0.5% in the narrower. In one more it ended in another electronic state, and was 55% higher. A barrier that rests on an extended curve is rough. Searching 61 defects again, with three times the random moves, found a lower state at 7 of their 183 stable charges (4%).", "definitions": "Q is the mass-weighted distance along the straight line from the higher charge's minimum (x = 0) to the lower's (x = 1). A charge's relaxation energy is its energy at the other's structure above its own minimum. Its phonon energy is from the cell's curvature along Q about that minimum, and its Huang–Rhys factor counts the phonons in its relaxation. A barrier on the curves is the least classical energy at which the two states meet, with the carrier at its band's edge. Tunnelling or a crossing off the line can make a real activation energy far lower, and a repulsive centre's field adds to it. Marcus's is (released − λ)²/4λ, for the mean relaxation energy λ, where the two are within twofold. A capture is inverted if it releases more than the final charge's relaxation energy. Light's energies are vertical ones, between the level and that band's edge. They're given where they lie in the gap and both charges keep the carrier on the defect, and don't show that it glows. A width is at half height, for a Gaussian. It takes one vibration along the line for all those in the cell, and so is narrower than they would give wherever soft and stiff ones both take part. A cross-section is for direct capture by many phonons alone, into one final structure, and is the coefficient over √(3kT/m), with the density-of-states mass. It leaves out capture through excited or hydrogen-like states, other vibrations, Auger capture and light, so a real one can be far larger. The carrier is taken to be in its band, though many oxides trap holes by themselves. A host's atom between the sites, with an empty site beside it, has sometimes just swung aside by about 1 Å, with its bonds whole. A small v is a vacancy.", "notes_with_values_in_HSE06_unless_they_name_another_method": ["Some of these results are doubtful; see the notes after them."], "band_gap_eV": {"HSE06": 5.77, "DD-r²SCAN": 6.95, "HISS": 6.62, "r²SCAN": 4.99}, "level_above_valence_band_eV": {"HSE06": 4.12, "DD-r²SCAN": 4.78, "HISS": 4.76, "r²SCAN": 3.53}, "distance_between_the_minima_u½Å": {"HSE06": 1.73, "DD-r²SCAN": 1.76, "HISS": 1.74, "r²SCAN": 1.76}, "longest_move_of_an_atom_Å": {"HSE06": 0.16, "DD-r²SCAN": 0.17, "HISS": 0.16, "r²SCAN": 0.17}, "part_of_each_relaxation_energy_from_ions_beyond_the_cell_eV": 0.21, "states": [{"charge": -2, "net_spin_μB": 1, "structure_in_HSE06": "One Si lies between the sites, with 4 Si at 2.24 to 2.70 Å, 1 O at 2.60 Å and 3 N at 2.72 to 2.83 Å. One O lies between the sites, with 3 Si at 1.72 to 1.94 Å and 1 N at 2.24 Å. A 3-fold site of N is empty, 1.58 Å from the Si and 1.17 Å from the O. Those two atoms are 2.60 Å apart.", "relaxation_energy_eV": {"HSE06": 1.01, "DD-r²SCAN": 1.08, "HISS": 1.1, "r²SCAN": 0.98}, "phonon_energy_meV": {"HSE06": 47, "DD-r²SCAN": 48, "HISS": 50, "r²SCAN": 46}, "Huang_Rhys_factor": {"HSE06": 19.0, "DD-r²SCAN": 20.0, "HISS": 20.0, "r²SCAN": 19.0}}, {"charge": -3, "net_spin_μB": 0, "structure_in_HSE06": "One Si lies between the sites, with 4 Si at 2.23 to 2.50 Å, 1 O at 2.69 Å and 3 N at 2.78 to 2.87 Å. One O lies between the sites, with 3 Si at 1.77 to 1.86 Å and 1 N at 2.23 Å. A 3-fold site of N is empty, 1.56 Å from the Si and 1.25 Å from the O. Those two atoms are 2.69 Å apart.", "relaxation_energy_eV": {"HSE06": 1.03, "DD-r²SCAN": 1.1, "HISS": 1.1, "r²SCAN": 1.01}, "phonon_energy_meV": {"HSE06": 50, "DD-r²SCAN": 51, "HISS": 51, "r²SCAN": 49}, "Huang_Rhys_factor": {"HSE06": 18.0, "DD-r²SCAN": 19.0, "HISS": 19.0, "r²SCAN": 18.0}}], "electron_capture": {"reaction": "Si_N–O_i(-2) + e⁻ → Si_N–O_i(-3)", "centre": "repulsive", "energy_released_eV": {"HSE06": 1.65, "DD-r²SCAN": 2.17, "HISS": 1.87, "r²SCAN": 1.46}, "barrier_on_the_curves_eV": {"r²SCAN": 0.05}, "Marcus's_barrier_eV": {"HSE06": 0.1, "DD-r²SCAN": 0.27, "HISS": 0.13, "r²SCAN": 0.05}, "emitted_light_eV": {"HSE06": 0.62, "DD-r²SCAN": 1.07, "HISS": 0.76, "r²SCAN": 0.45}, "its_width_at_0_K_eV": {"DD-r²SCAN": 0.61}, "absorbed_light_that_frees_the_carrier_eV": {"HSE06": 2.66, "DD-r²SCAN": 3.25, "HISS": 2.96, "r²SCAN": 2.44}, "doubts_on_the_cross_section": "With the coupling at Si_N–O_i(-2) instead, HSE06 gives 5.9e-23 cm². A point charge overstates the repulsion of so heavy or weakly screened a carrier.", "direct_multiphonon_cross_section_at_300_K_cm²": {"HSE06": 2.6e-21, "DD-r²SCAN": 9.3e-23, "HISS": 1.1e-21, "r²SCAN": 6.8e-21}, "its_range_among_the_hybrids_in_decades": 1.4, "in_HSE06": {"coupling_eV_per_u½Å": 0.018, "coupling_taken_at": "Si_N–O_i(-3)", "Sommerfeld_factor_at_300_K": 1.1e-05, "coefficient_at_300_K_cm³_per_s": 3.6e-14, "cross_section_cm²": {"150 K": 6.1e-23, "450 K": 1.8e-20}, "its_activation_energy_near_300_K_eV": 0.13}}, "hole_capture": {"reaction": "Si_N–O_i(-3) + h⁺ → Si_N–O_i(-2)", "centre": "attractive", "energy_released_eV": {"HSE06": 4.12, "DD-r²SCAN": 4.78, "HISS": 4.76, "r²SCAN": 3.53}, "barrier_rests_on_an_extended_curve_in": "HSE06, DD-r²SCAN, HISS and r²SCAN", "barrier_on_the_curves_eV": {"HSE06": "over 2.5", "DD-r²SCAN": "over 2.5", "HISS": "over 2.5"}, "Marcus's_barrier_eV": {"HSE06": 2.35, "DD-r²SCAN": "over 2.5", "HISS": "over 2.5", "r²SCAN": 1.61}, "emitted_light_eV": {"HSE06": 3.11, "DD-r²SCAN": 3.71, "HISS": 3.66, "r²SCAN": 2.55}, "its_width_at_0_K_eV": {"HSE06": 0.59, "DD-r²SCAN": 0.61, "HISS": 0.62, "r²SCAN": 0.58}, "absorbed_light_that_frees_the_carrier_eV": {"HSE06": 5.15, "DD-r²SCAN": 5.88, "HISS": 5.86, "r²SCAN": 4.54}, "doubts_on_the_cross_section": "In HSE06 the capture releases over three times its relaxation energy, where one vibration gives far too little, and other routes usually take over. An attractive centre often captures much faster through its hydrogen-like states.", "direct_multiphonon_cross_section_at_300_K_cm²": {"HSE06": "under 1e-24", "DD-r²SCAN": "under 1e-24", "HISS": "under 1e-24", "r²SCAN": 1.5e-24}, "in_HSE06": {"coupling_eV_per_u½Å": 0.027, "coupling_taken_at": "Si_N–O_i(-2)", "Sommerfeld_factor_at_300_K": 62.0}}, "agreement_between_methods": {"the_level_lies": {"in the gap's upper half": "HSE06, DD-r²SCAN, HISS and r²SCAN"}, "the_lower_barrier_on_the_curves_is": {"the electron's": "HSE06, DD-r²SCAN, HISS and r²SCAN"}, "the_electron's_capture_is": {"inverted": "HSE06, DD-r²SCAN, HISS and r²SCAN"}, "the_hole's_capture_is": {"inverted": "HSE06, DD-r²SCAN, HISS and r²SCAN"}, "range_of_λ_among_the_hybrids_as_percent_of_its_mean": 7}, "atoms_in_HSE06": {"orbital_that_takes_the_carrier": "By Löwdin's projections at x = 0.5 and one k-point, which can make like atoms differ, it has 46% on Si1 (mostly p), 9% on Si3 (mostly p), 8% on O1 (mostly p), 6% on N3 (mostly p) and 6% on N2 (mostly p), and 2% on the half of the atoms that is furthest from the defect.", "bonds_and_near_distances_that_change_most_Å_from_-2_to_-3": ["Si6–Si1 2.696 → 2.496", "Si3–Si1 2.348 → 2.238", "Si5–O1 1.936 → 1.831", "Si6–N5 1.722 → 1.797", "Si3–N3 1.833 → 1.896", "Si3–O1 1.724 → 1.769"], "columns": "atom | place at x = 0, in Å from the defect's middle | move to x = 1, in Å | moments at x = 0 and 1, in μB", "nearest_atoms": ["Si1 | 1.35 0.14 0.26 | -0.01 0.04 -0.02 | 0.36 0.00", "O1 | -1.13 -0.33 -0.38 | -0.10 0.04 -0.05 | 0.09 0.00", "Si2 | -0.16 1.05 -1.20 | -0.04 -0.01 -0.01 | 0.01 0.00", "Si3 | -0.14 -1.67 0.07 | 0.06 0.13 0.01 | 0.14 0.00", "Si4 | -0.09 1.18 1.61 | 0.01 0.01 0.01 | 0.02 0.00", "Si5 | -2.84 -1.14 0.05 | 0.04 0.03 -0.02 | 0.00 0.00", "N1 | -1.69 -2.43 0.19 | 0.05 0.04 0.02 | 0.00 0.00", "Si6 | 1.94 2.76 0.10 | -0.03 -0.16 0.02 | 0.04 0.00", "N2 | 1.13 2.46 1.64 | -0.06 0.06 0.06 | 0.05 0.00", "N3 | 0.69 -2.20 1.62 | 0.01 -0.04 0.04 | 0.06 0.00", "N4 | 3.57 2.07 0.12 | 0.07 0.06 0.00 | 0.04 0.00", "N5 | 2.21 4.46 0.12 | -0.02 -0.08 0.00 | 0.00 0.00"]}, "curves_in_HSE06": {"columns": "x | Q in u½Å | the cell's energy in eV above its own minimum, of Si_N–O_i(-2) | of Si_N–O_i(-3). Brackets mark a point that the curve leaves out, as one charge's electrons are changing their state there or before it, and a dash one that wasn't obtained.", "points": ["-1.81 | -3.13 | 2.591 | (5.432)", "-1.32 | -2.29 | 1.397 | 3.943", "-0.86 | -1.50 | 0.599 | 2.660", "-0.42 | -0.72 | 0.140 | 1.596", "0.00 | 0.00 | 0.000 | 0.821", "0.25 | 0.43 | 0.050 | 0.470", "0.50 | 0.87 | 0.201 | 0.213", "0.75 | 1.30 | 0.454 | 0.054", "1.00 | 1.73 | 0.808 | 0.000", "1.40 | 2.43 | (1.576) | 0.148", "1.81 | 3.13 | – | 0.611", "2.21 | 3.83 | – | 1.411", "2.62 | 4.55 | – | 2.613"]}, "host_crystal": {"primitive_cell_Å": ["0.0000 0.0000 -2.9061", "3.8027 -6.5865 0.0000", "-7.6055 0.0000 0.0000"], "supercell_matrix": [[0, 2, 1], [0, 1, -1], [-4, -1, 0]], "nearest_image_Å": 13.2, "means_over_directions_in_r²SCAN": {"optical_permittivity": 4.02, "static_permittivity": 7.75, "mean_longitudinal_optical_phonon_meV": 130}, "masses_of_one_band_and_valley_in_HSE06": {"electron": {"density_of_states": 0.71, "harmonic_mean": 0.47}, "hole": {"density_of_states": 1.0, "harmonic_mean": 0.96}}}, "notes_on_the_results": {"notes_with_values_in_HSE06_unless_they_name_another_method": ["Si_N–O_i(-2) is never the lowest charge (a negative U), by at least 0.74 eV: -1 and -3 are equal at 4.86 eV from the valence band's edge."]}, "run_times": ["HSE06 relaxation and search for lower electronic states in our DFT code, 3 runs (169 atoms): 21 to 30 s each on one H100.", "HSE06 in our DFT code: both charges' relaxations, the points of both curves, and the searches for lower electronic states (169 atoms): 153 s on one H100.", "HSE06 relaxation of the perfect supercell, and band edges in the primitive cell, in our DFT code (168 atoms): 12 s on one H200.", "HSE06 electron–phonon couplings with the band edges in our DFT code (169 atoms): 111 s on one H100.", "DD-r²SCAN in our DFT code: both charges' relaxations, the points of both curves, and the searches for lower electronic states (169 atoms): 177 s on one H100.", "DD-r²SCAN relaxation of the perfect supercell, and band edges in the primitive cell, in our DFT code (168 atoms): 16 s on one H200.", "HISS in our DFT code: both charges' relaxations, the points of both curves, and the searches for lower electronic states (169 atoms): 190 s on one H100.", "HISS relaxation of the perfect supercell, and band edges in the primitive cell, in our DFT code (168 atoms): 27 s on one H200.", "r²SCAN in our DFT code: both charges' relaxations, the points of both curves, and the searches for lower electronic states (169 atoms): 726 s on 32 vCPUs (AMD EPYC 9755).", "r²SCAN relaxation of the perfect supercell, and band edges in the primitive cell, in our DFT code (168 atoms): 9 s on 32 vCPUs (AMD EPYC)."]}